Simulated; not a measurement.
{"formula": "CsBaCr3F12", "space_group": "C2/c", "property": "orbital make-up of the electronic states", "method": {"name": "r²SCAN+U (U = 1 eV on Cr), with Löwdin's projections of the states", "program": "our DFT code", "known_error": "In our tests on eleven compounds of Cr to Ni, VASP's U, which acts on other orbitals than our DFT code's, gave the d states 1 to 9 points more of the valence edge, in one made the lowest empty state another band's, and moved the d states' centre up by up to 0.4 eV and the anion's p down by up to 0.6 in the five where those were compared, while another choice of orbitals often changes a share by 10 to 60% of itself."}, "notes": ["Our DFT code projects the states on free atoms' orbitals, made orthogonal by Löwdin's method, and our own script averages over energy, so counts and shares are approximate.", "A shell's centre is the mean energy of the middle 80% of its filled states, over all its element's atoms, and its marks are the means around their 10% and 90% points. Its count includes its share of the bonds, so a formally empty shell has one too.", "What a shell has below the lowest energy that is counted, as in the 2s bands of N, O and F, is left out, so its count can be short.", "Energies are from the valence-band top, and states are counted down to −12 eV, or −17 for Cs 5p and Ba 5p. A shell may have gaps between its marks, so its centre is a mean and needn't be a level. Weight in a distant band can pull a mark far out, and the centre too.", "The U lowers the filled states of the shell that it acts on and raises the empty ones, so these figures depend on its size.", "The shares of the highest filled and the lowest empty state are means over any states that are degenerate with them. Those within 0.3 eV can differ, since a flatter band nearby can outweigh that state.", "The rest of the states lies in shells that aren't named, such as most elements' outer s, or in no orbital, as between the atoms. Most metals' empty p shells aren't projected on, so their neighbours' counts and shares take in part of that weight.", "The empty d shell of Ba is projected on for the shares, and not for the counts.", "The empty d shell of Cs isn't projected on, so the other atoms' shares take in part of that weight.", "The d shell of Ba is wide enough to take in part of the neighbours' states, so its weight in the filled states can be too high.", "These states are calculated without spin–orbit coupling, which would split Ba 5p and Cs 5p.", "The remaining notes are on the crystal's structure and ground state.", "In our tests on five chlorides and bromides, the gap in r²SCAN with a U was up to 1.5 eV too narrow. We have tested no fluoride, whose gap may be several eV too narrow.", "r²SCAN+U can choose the wrong magnetic order, or give one to a crystal that really has none."], "caution": "The crystal's structure or ground state is in some doubt; see the notes after the results.", "structure": {"cell": {"a": 17.181, "b": 9.883, "c": 14.988, "beta": 124.3}, "sites": [["Cs", "8f", 0.113, 0.1099, 0.4645], ["Ba", "8f", 0.1295, 0.3703, 0.0011], ["Cr", "8f", 0.0935, 0.1836, 0.7268], ["Cr", "8f", 0.0986, 0.4471, 0.2364], ["Cr", "8f", 0.2219, 0.1319, 0.2701], ["F", "4e", 0, 0.3901, 0.25], ["F", "4e", 0, 0.8765, 0.25], ["F", "8f", 0.0031, 0.1655, 0.5784], ["F", "8f", 0.0199, 0.4126, 0.0863], ["F", "8f", 0.0496, 0.3694, 0.7053], ["F", "8f", 0.1247, 0.0034, 0.2356], ["F", "8f", 0.1396, 0.2635, 0.2684], ["F", "8f", 0.1702, 0.1561, 0.1235], ["F", "8f", 0.1741, 0.4925, 0.3824], ["F", "8f", 0.1786, 0.2022, 0.8791], ["F", "8f", 0.1837, 0.2342, 0.6957], ["F", "8f", 0.197, 0.4861, 0.2155], ["F", "8f", 0.2237, 0.3939, 0.5817]], "relaxed_in": "r²SCAN+U (U = 1 eV on Cr)", "starting_structure": "a measured one from the Crystallography Open Database"}, "values": {"filled_shells": {"Cs 5p": {"electrons_per_atom": 6.0, "centre_eV": -5.97, "lower_mark_eV": -6.2, "upper_mark_eV": -5.1}, "Ba 5p": {"electrons_per_atom": 6.0, "centre_eV": -10.27, "lower_mark_eV": -10.4, "upper_mark_eV": -9.4}, "Cr 3d": {"electrons_per_atom": 3.8, "centre_eV": -2.23, "lower_mark_eV": -5.7, "upper_mark_eV": -0.1}, "F 2p": {"electrons_per_atom": 5.7, "centre_eV": -3.69, "lower_mark_eV": -5.8, "upper_mark_eV": -2.1}}, "shares_within_0.3_eV_of_the_valence_band_top_percent": {"Cr 3d": 64, "F 2p": 32, "Ba 5d": 1, "the rest": 4}, "shares_within_0.3_eV_of_the_conduction_band_bottom_percent": {"Cr 3d": 81, "F 2p": 10, "the rest": 9}, "shares_of_the_highest_filled_state_percent": {"Cr 3d": 63, "F 2p": 32, "Ba 5d": 1, "the rest": 4}, "shares_of_the_lowest_empty_state_percent": {"Cr 3d": 81, "F 2p": 10, "the rest": 10}}, "ground_state": {"method": "r²SCAN+U", "program": "our DFT code", "energy_above_hull_meV_per_atom": 1, "magnetic_order": "ferrimagnetic", "kind_of_order_is_decided_in_this_method": false}, "notes_on_the_results": {"notes": ["The highest energy at which Cs 5p holds most of the states is −5.92 eV, with no empty range between that and the next filled states. The highest energy at which Ba 5p holds most of the states is −10.17 eV, and the next band begins 3.50 eV above that.", "The remaining notes are on the crystal's structure and ground state.", "The magnetic order is undecided, since the lowest states are too close to rank with confidence. Its opposed Cr moments are equal, as in an antiferromagnet, and it counts as ferrimagnetic only because no symmetry relates their sites.", "In its magnetic order, a distortion shifts atoms by up to 0.01 Å, which is averaged out in the structure that is given."]}, "run_times": {"this_property": ["Our DFT code, r²SCAN+U single point with density of states, 2 runs (68 atoms, 3×3×3 k-mesh, 245-point k-mesh for the density of states, spin-polarised): 15 to 25 min each on 16 vCPUs.", "Of these, the runs added for the analysis of the shells (methods run: r²SCAN+U) used 6.7 vCPU-hours.", "Of these, the runs added for the analysis of the band edges (methods run: r²SCAN+U) used 3.9 vCPU-hours.", "A calculation may also rest on runs that weren't added for it."]}}